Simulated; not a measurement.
{"formula": "Ba4PbF10", "space_group": "I4/mmm", "property": "refractive index and optical absorption", "method": {"name": "r²SCAN by independent particles, moved to HSE06's gap, without excitons, local fields, phonons or spin–orbit coupling", "program": "dft", "known_error": "In our tests on 54 crystals with direct gaps over 1.2 eV, it missed the refractive index measured below the gap by 3% on average, while Abbe numbers were about a quarter too high, and absorption near the edge was often only half the measured."}, "notes": ["The onsets share the error of HSE06's gap. In our tests on ten halides of Tl or Pb, HSE06 without spin–orbit coupling missed the measured gap by 0.3 eV on average, either way.", "In our tests on five halides of Tl or Pb, HSE06's gap with the coupling was 0.4 to 1.0 eV narrower than the measured one.", "Coordinates of k are in the reciprocal axes of the conventional cell.", "The remaining notes are on the crystal's structure and ground state.", "Without spin–orbit coupling, the gap in r²SCAN of a halide of Tl or Pb is typically about 10% too narrow.", "With spin–orbit coupling a gap in r²SCAN is usually too narrow, so it needn't be nearer the real one than the gap without."], "caution": "Some of these results are doubtful; see the notes after them.", "structure": {"cell": {"a": 4.34, "c": 30.702}, "sites": [["Ba", "4e", 0, 0, 0.1991], ["Ba", "4e", 0, 0, 0.4027], ["Pb", "2a", 0, 0, 0], ["F", "4d", 0, 0.5, 0.25], ["F", "8g", 0, 0.5, 0.0467], ["F", "8g", 0, 0.5, 0.1482]], "relaxed_in": "r²SCAN", "starting_structure": "a calculated one, made by putting other elements into a structure from the Materials Project or the Crystallography Open Database and relaxing it with the learned potential PET-OMat"}, "values": {"refractive_index_at_long_wavelengths": 1.57, "electronic_permittivity": 2.46, "refractive_index_at_589_nm": 1.58, "birefringence_at_long_wavelengths": 0.002, "birefringence_at_589_nm": 0.003, "abbe_number": 62, "onset_of_direct_absorption_at_1_per_μm_eV": 6.9, "onset_above_band_gap_eV": 1.2, "onset_of_direct_absorption_at_10_per_μm_eV": 6.93, "direct_absorption_at_589_nm_per_μm": 0, "efficiency_of_an_ideal_solar_cell_0.5_μm_thick_by_direct_absorption_percent": 0.0}, "ground_state": {"method": "r²SCAN", "program": "dft", "energy_above_hull_meV_per_atom": 4, "magnetic_order": "none"}, "notes_on_the_results": {"notes": ["Every transition is moved up by 1.00 eV, which makes the least direct gap 6.90 eV, as in HSE06. The band gap in HSE06 is 5.70 eV, and without phonons nothing is absorbed between the two.", "The transition across r²SCAN's least direct gap, at the zone-boundary point k = (0, 0, 1), is allowed: its Kane energy 2|p|²/m is 1.61 eV, as a mean over polarisations (0.00 across c and 4.8 along c).", "Up to 14 eV, the mean ε₂, smoothed by 0.1 eV, has 5 peaks, of which the lowest in energy and the most prominent are 1.7 at 7.3 eV, 2.3 at 9.0 eV, 3.8 at 12.0 eV and 2.9 at 13.8 eV.", "Spin–orbit coupling, which is left out, narrows the least direct gap by 0.72 eV, and may move the onsets by as much."]}, "run_times": {"this_property": ["HSE06 single point with band energies (15 atoms, 25 k-points, bands at 4 k-points): 12 s on 16 vCPUs (AMD EPYC).", "r²SCAN single point with independent-particle optics (15 atoms, 81 k-points, 143 bands, k·p interpolation between the k-points): 71 s on 4 vCPUs (Intel Xeon).", "r²SCAN single point with independent-particle optics (15 atoms, 81 k-points, 1 k-point for the optics, 58 empty bands): 23 s on 4 vCPUs (Intel Xeon).", "Together these used 9.5 vCPU-minutes."]}}